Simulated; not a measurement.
{"formula": "Li3YI6", "space_group": "C2", "property": "relaxed structure and formation energy", "method": {"name": "r²SCAN+rVV10", "program": "our DFT code"}, "notes": ["The values with spin–orbit coupling rest on a further run, with no atom moved. All the others leave it out. In our tests on six compounds, our DFT code and VASP differed by 0.01 eV per atom on average in the coupling's effect on the formation energy.", "The hull is built from a list of measured and predicted phases of these elements, in the same method. Most of those were relaxed by a learned potential and then loosely by DFT, which in a few left the potential's cell as it was.", "In our tests the cohesive energies of 22 transition metals missed by 0.4 eV per atom on average, and a compound carries its elements' errors in proportion.", "A label such as Li1 counts that element's sites, in the structure's order.", "The formation energy is relative to bcc Li, hcp Y (ferromagnetic in r²SCAN+rVV10, unlike the real metal; the moments lower that metal by about 40 meV per Y atom) and solid I₂.", "Our list of phases has no other structure of this formula, so none was compared.", "The gap of a halide in r²SCAN+rVV10 is typically 25 to 35% too narrow, by our tests.", "With spin–orbit coupling a gap in r²SCAN+rVV10 is usually too narrow, so it needn't be nearer the real one than the gap without."], "values": {"formation_energy_eV_per_atom": -1.466, "energy_above_hull_meV_per_atom": 2, "cohesive_energy_eV_per_atom": 3.26, "band_gap_eV": 3.47, "gap_is_direct": false, "least_direct_gap_eV": 3.51, "density_g_per_cm3": 4.4, "volume_Å3_per_atom": 32.85, "magnetic_order": "none", "formation_energy_with_spin_orbit_eV_per_atom": -1.449, "band_gap_with_spin_orbit_eV": 3.12, "least_direct_gap_with_spin_orbit_eV": 3.37, "dimensions_of_bonding": 3, "is_polar": true, "nearest_neighbours_Å": {"Li–I": 2.92, "Y–I": 3.02}, "neighbours": {"Li1, Li2 and Li3": "6 I at 2.92 to 3.11 Å [LiI₆ octahedron, angles 86 to 96°]", "Y": "6 I (4 at 3.02 and 2 at 3.03 Å) [YI₆ octahedron]", "I1, I2 and I3": "3 Li at 2.92 to 3.11 Å and 1 Y at 3.02 to 3.03 Å"}, "lowest_mixture_of_other_formulas": [{"formula": "LiI", "space_group": "Fm-3m", "share_of_atoms": 0.6, "formation_energy_eV_per_atom": -1.365, "structure_is_from": "the Materials Project"}, {"formula": "YI3", "space_group": "R-3", "share_of_atoms": 0.4, "formation_energy_eV_per_atom": -1.624, "structure_is_from": "the Materials Project"}], "energy_above_that_mixture_meV_per_atom": 2}, "structure": {"cell": {"a": 7.382, "b": 12.784, "c": 7.378, "beta": 109.32}, "sites": [["Li", "2a", 0, 0, 0], ["Li", "2a", 0, 0.3427, 0], ["Li", "2b", 0, 0.5134, 0.5], ["Y", "2a", 0, 0.6699, 0], ["I", "4c", 0.2446, 0.5015, 0.254], ["I", "4c", 0.2447, 0.166, 0.2462], ["I", "4c", 0.2513, 0.8383, 0.2441]], "relaxed_in": "r²SCAN+rVV10", "before_relaxation": {"source": "a calculated one, made by putting other elements into a structure from the Materials Project or the Crystallography Open Database and relaxing it with the learned potential PET-OMat", "space_group": "C2", "cell": {"a": 7.54, "b": 13.014, "c": 7.559, "beta": 109.36}, "sites": [["Li", "2a", 0, 0, 0], ["Li", "2a", 0, 0.3533, 0], ["Li", "2b", 0, 0.5327, 0.5], ["Y", "2a", 0, 0.6746, 0], ["I", "4c", 0.2348, 0.5078, 0.2546], ["I", "4c", 0.2433, 0.1671, 0.2357], ["I", "4c", 0.2494, 0.8428, 0.2321]]}}, "notes_on_the_results": {"notes": ["DFT reaches this structure both by itself and after a learned potential has taken the relaxation's first steps. No distortion of lower symmetry was looked for, except any that an order of spins or orbitals brings, so the crystal may be unstable against one.", "Through their 6 I, Li1 and Li2 each share edges with 5 Li and 3 Y, and corners with 2 Li (Li–I–Li 175 to 177°). Through its 6 I, Li3 shares edges with 4 Li and 2 Y, and corners with 4 Li (Li–I–Li 175 to 177°) and 2 Y. Through its 6 I, Y shares edges with 8 Li, and corners with 2 Li.", "No moments survive from a start with parallel spins.", "The band gap is indirect, from Γ to the zone-boundary point k = (0, 1, 0). The least direct gap lies at the zone-boundary point k = (0, 1, 0). Here k is in the reciprocal axes of the conventional cell."], "on_the_method": {"known_error": "On compounds with a large volume per atom in our tests, it missed measured formation enthalpies by 0.06 eV per atom and volumes by 1.7% on average. Its competing phases and elements may have used any of our builds. Put on one zero, their energies agreed within 0.13 meV per atom in nine of ten, but about one magnetic run in fifty ended in another state."}}, "run_times": {"relaxation_and_ground_state": ["The learned potential PET-MAD, first guess at the structure, which DFT may not use (10 atoms): 16 s on 4 vCPUs (AMD EPYC).", "Our DFT code, r²SCAN+rVV10 single point, 3 runs (10 atoms, 3×3×3 k-mesh): from 12 s to 27 s (both of those: spin-polarised) on 4 vCPUs, summing to 52 s.", "Our DFT code, r²SCAN+rVV10 single point (10 atoms, 5×5×5 k-mesh): 24 s on 16 vCPUs (Intel Xeon).", "Our DFT code, r²SCAN+rVV10 relaxation, 2 runs (10 atoms, 3×3×3 k-mesh): 6 s (4 steps) and 16 s (5 steps) on 16 vCPUs.", "Our DFT code, r²SCAN+rVV10 single point with band energies (10 atoms, 3×3×3 k-mesh, bands at 84 k-points): 14 s on 16 vCPUs (Intel Xeon).", "Our DFT code, r²SCAN+rVV10 single point with band energies (10 atoms, 3×3×3 k-mesh, bands at 32 k-points): 29 s on 4 vCPUs (AMD EPYC).", "Our DFT code, r²SCAN+rVV10+SOC single point with band energies, 2 runs (10 atoms, 3×3×3 k-mesh): 13 s (bands at 10 k-points) and 16 s (with a search for the band edges over many further k-points) on 16 vCPUs.", "Together these used 30 vCPU-minutes."]}}